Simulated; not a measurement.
{"formula": "KLiPa2S6", "space_group": "R3", "property": "band gap", "method": {"name": "HSE06, without phonons or spin–orbit coupling, but for the values that name the coupling", "program": "dft", "known_error": "In our three tests on gaps that end in an empty f level, HSE06 without spin–orbit coupling lay 0 to 1.1 eV above the measured optical gap."}, "notes": ["HSE06's band edges were sought on its k-mesh, at points where the ground state's bands lie at or near their edges, and where its own levels pointed to a narrower gap. So a place that symmetry doesn't fix is usually taken from those bands, and is only rough.", "The change that spin–orbit coupling makes to the gap is from HSE06 made self-consistent with it.", "Coordinates of k are in the reciprocal axes of the conventional cell.", "The remaining notes are on the crystal's structure and ground state.", "Few compounds of Pa have been made, so a missing competing phase is likelier than usual."], "values": {"band_gap_eV": 2.53, "gap_type": "direct", "valence_top_at": "near k = (0.11, 0, 0.28)", "conduction_bottom_at": "near k = (0.11, 0, 0.28)", "least_direct_gap_eV": 2.53, "band_gap_with_spin_orbit_eV": 2.29, "least_direct_gap_with_spin_orbit_eV": 2.29}, "structure": {"cell": {"a": 6.994, "c": 18.066}, "sites": [["K", "3a", 0, 0, 0], ["Li", "3a", 0, 0, 0.4478], ["Pa", "3a", 0, 0, 0.2512], ["Pa", "3a", 0, 0, 0.7618], ["S", "9b", 0.0018, 0.3654, 0.5077], ["S", "9b", 0.0075, 0.5703, 0.0099]], "relaxed_in": "r²SCAN+rVV10", "starting_structure": "a calculated one from the Alexandria database"}, "ground_state": {"method": "r²SCAN+rVV10", "program": "dft", "energy_above_hull_meV_per_atom": 73, "band_gap_eV": 1.85, "band_gap_with_spin_orbit_eV": 1.57, "magnetic_order": "none"}, "notes_on_the_results": {"notes": ["The valence bands are as high at a point near k = (0, 0.1, 0.26), to within 0.01 eV."]}, "run_times": {"this_property": ["HSE06 single point with band energies, 2 runs (10 atoms): 48 s (16 k-points, bands at 4 k-points) and 1.9 min (50 k-points, bands at 6 k-points) on 16 vCPUs (Intel Xeon).", "HSE06+SOC single point with band energies (10 atoms, 16 k-points, bands at 4 k-points): 3.7 min on 16 vCPUs (Intel Xeon).", "Together these used 1.7 vCPU-hours."]}}